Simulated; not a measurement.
{"title": "SiH₂Cl₂(g) + H* → SiH₂Cl* + HCl(g), at a surface Ge atom on H-covered Ge(110)", "sort": "exchange with a surface group", "process": "epitaxy on Ge from the vapour, or its doping, pretreatment or contamination", "equation": "SiH₂Cl₂(g) + H* → SiH₂Cl* + HCl(g)", "surface": "H-covered Ge(110): unreconstructed. Each dangling bond bears H. The site is a surface Ge atom. In the equation, * marks a group on the surface.", "molecules": ["dichlorosilane"], "series": [{"series": "exchange with a surface group, as the crystal changes (reaction: SiH₂Cl₂(g) + H* → SiH₂Cl* + HCl(g); face: (110); cover of the other sites: H)", "what_changes": "the crystal", "here": "Ge, at a surface Ge atom"}, {"series": "exchange with a surface group, as the reaction changes (crystal: Ge; face: (110); cover of the other sites: H; at a surface Ge atom)", "what_changes": "the reaction", "here": "SiH₂Cl₂(g) + H* → SiH₂Cl* + HCl(g)"}, {"series": "exchange with a surface group, as the face changes (reaction: SiH₂Cl₂(g) + H* → SiH₂Cl* + HCl(g); crystal: Ge; cover of the other sites: H; at a surface Ge atom)", "what_changes": "the face", "here": "(110)"}], "method": {"slab": "The slab has 5 atomic layers, and was built at the bulk's r²SCAN+rVV10 lattice constants. Its lowest layer is held, as is the underside's ending of H. The top's reconstruction and cover were chosen, and weren't tested against others. For this record DFT relaxed all but the 24 held atoms of the slab's 84 (Ge₆₀H₂₄), in a periodic cell of 12.00 by 11.31 Å at 90° (1.36 nm²) that is 27.5 Å high.", "dft": "Plane-wave PAW DFT in our DFT code, with a cutoff of 510 eV (around which the plane waves fade out), a 2×2 mesh of k-points shifted from Γ by 0.5 and 0.5 of a step, Gaussian smearing of 0.02 eV and a dipole correction. Each gas is one molecule in a box, at the same cutoff. Structures were converged on r²SCAN+rVV10's own forces, to 0.03 eV/Å unless a doubt says otherwise, by our optimiser, in which a learned potential only chooses the next point. Each energy is then a single point with a search for lower electronic states, magnetic ones included. The values in HSE06-D3(BJ), rev-vdW-DF2, RPBE and ωB97M-V are such single points on r²SCAN+rVV10's structures, and not those methods' own minima or saddles. RPBE has no dispersion term, so can put a state that dispersion binds, as it does a large adsorbed molecule, far too high.", "search": "Paths were searched with the potential PET-MAD (PET-MAD-S 1.6, learned from r²SCAN without spin), with D3(BJ) added. From 2 choices of reacting atoms it relaxed 112 poses with the bonds half made, tried to climb from 16 of them to saddles, and drove the bonds from 10 other starts, and found 17 paths, repeats included. The choices were of these sorts: the two bonds swap partners; the molecule's Si atom gives one of its own H atoms to the leaving group, and takes the surface's. 4 of the lowest paths were then tried in DFT. The record gives one that runs downhill from the gas if there is one, and otherwise the lowest, preferring those without side reactions. Each saddle has a negative curvature in DFT, and was followed down on both sides. A lower path, or another reaction altogether, may exist. Any barrier between the gas and the path's start wasn't searched for in DFT.", "clusters": "A value “on a cluster” is the slab's in ωB97M-V, plus the named method's less ωB97M-V's on H12Cl2Ge4Si, which is cut from each structure around the reacting atoms, with H on its 7 cut bonds. A gas is its own cluster. Those runs are our DFT code's, all-electron and scalar-relativistic, with the functionals in x2c-TZVPPall with added diffuse functions, and with no counterpoise correction. CCSD(T) is on restricted Hartree–Fock orbitals, with a frozen core and frozen natural orbitals, in x2c-TZVPPall, and MP2 adds the step to x2c-QZVPPall with diffuse functions, without extrapolating. Whatever the cluster leaves out, such as most of a molecule's binding by dispersion, stays the hybrid's. As a test of the cut, the change from r²SCAN+rVV10 to ωB97M-V in the barrier differs by 0.01 eV between cluster and slab, or 0% of that value.", "zero_point_terms": "They are harmonic, from the vibrations of 12 atoms at and around the reacting bonds, with all the others held. Each is for r²SCAN+rVV10's own states, and needn't suit a method whose value is between others.", "warnings": "The optimiser's points go through the program's interface for dynamics, which can warn of a trajectory's energy whenever the search jumps to an unrelated structure. A real change of electronic state at a given structure shows against its single point, and is then listed as a doubt."}, "known_errors": ["This sort of step hasn't been checked against measurements. Where 17 of our saddles' energies from the gas were set against experiments, mostly for small molecules on silicon and metals, r²SCAN+rVV10 was off by 0.38 eV on average (70% of their mean size), and too low in 16. On the same structures the error was 0.30 eV (55%) in rev-vdW-DF2, 0.28 eV (51%) in RPBE.", "In 94 random steps of this kind, a second search with two to four times the tries found a path more than 0.1 eV lower, or one with no barrier, in 6, where barriers averaged 1.0 eV. Six slower ones hadn't ended, and neither search can find a mechanism that wasn't among its routes.", "On our structures, mostly of non-metals, VASP's single points repeated 133 of r²SCAN+rVV10's barriers to 0.008 eV on average (1% of their mean size), and 159 reaction energies to 0.012 eV (1%). A finer k-mesh moved such values by under 0.01 eV on average (under 1%), and by 0.17 eV at most.", "Energies are electronic ones, extrapolated to no smearing, with no zero-point, thermal or entropy terms and no spin–orbit coupling. They hold for this slab and coverage, and the slab's size wasn't varied for this case."], "reacting_bonds": {"site_and_mechanism": "the two bonds swap partners", "bonds_to_form": ["Si85–Ge8", "Cl86–H83"], "bonds_to_break": ["Si85–Cl86", "Ge8–H83"]}, "outcome": "One saddle was found on the path.", "values": [{"quantity": "barrier", "definition": "The energy of the saddle less that of the adsorbed complex. The path itself starts 0.04 eV above the latter, and no barrier between those two was calculated.", "eV": {"r²SCAN+rVV10": 2.13, "CCSD(T) on a cluster": 2.48, "HSE06-D3(BJ)": 2.12, "rev-vdW-DF2": 2.0, "RPBE": 2.36, "ωB97M-V": 2.48}, "agreement": "The slab's 4 methods with dispersion span 0.48 eV, or 23% of r²SCAN+rVV10's value.", "zero_point_term_to_add_eV": {"r²SCAN+rVV10": -0.07}}, {"quantity": "saddle's energy from the gas", "definition": "The energy of the saddle less that of the reactants apart. It's negative where the saddle lies below the gas's level.", "eV": {"r²SCAN+rVV10": 1.87, "CCSD(T) on a cluster": 2.18, "HSE06-D3(BJ)": 1.75, "rev-vdW-DF2": 1.74, "RPBE": 2.5, "ωB97M-V": 2.16}, "agreement": "The slab's 4 methods with dispersion agree on the sign, and span 0.42 eV, or 22% of r²SCAN+rVV10's value. RPBE, without dispersion, has the same sign as r²SCAN+rVV10.", "zero_point_term_to_add_eV": {"r²SCAN+rVV10": -0.06}}, {"quantity": "reverse barrier", "definition": "The energy of the saddle less that of the path's end.", "eV": {"r²SCAN+rVV10": 1.45, "CCSD(T) on a cluster": 1.82, "HSE06-D3(BJ)": 1.57, "rev-vdW-DF2": 1.38, "RPBE": 1.61, "ωB97M-V": 1.76}, "agreement": "The slab's 4 methods with dispersion span 0.38 eV, or 26% of r²SCAN+rVV10's value.", "zero_point_term_to_add_eV": {"r²SCAN+rVV10": -0.04}}, {"quantity": "largest rise", "definition": "Each method's own largest rise from one state to a later one, between the reactants and the products, among the states that it calculated. In r²SCAN+rVV10 it's from the adsorbed complex to the saddle.", "eV": {"r²SCAN+rVV10": 2.13, "CCSD(T) on a cluster": 2.48, "HSE06-D3(BJ)": 2.12, "rev-vdW-DF2": 2.0, "RPBE": 2.5, "ωB97M-V": 2.48}, "agreement": "The slab's 4 methods with dispersion span 0.48 eV, or 23% of r²SCAN+rVV10's value.", "zero_point_term_to_add_eV": {"r²SCAN+rVV10": -0.07}}, {"quantity": "adsorption energy", "definition": "The energy of the adsorbed complex less that of the reactants apart. It's negative where the gas binds, before it reacts. Only places near the reacting sites were searched.", "eV": {"r²SCAN+rVV10": -0.26, "CCSD(T) on a cluster": -0.3, "HSE06-D3(BJ)": -0.37, "rev-vdW-DF2": -0.25, "RPBE": 0.15, "ωB97M-V": -0.31}, "agreement": "The slab's 4 methods with dispersion agree on the sign, and span 0.12 eV, or 46% of r²SCAN+rVV10's value. RPBE, without dispersion, has the opposite sign to r²SCAN+rVV10.", "zero_point_term_to_add_eV": {"r²SCAN+rVV10": 0.01}}, {"quantity": "reaction energy", "definition": "The energy of the products apart less that of the reactants apart. It's negative where the step releases energy. The surface after was relaxed from this path's end, and may not be in its lowest form.", "eV": {"r²SCAN+rVV10": 0.58, "CCSD(T) on a cluster": 0.5, "HSE06-D3(BJ)": 0.36, "rev-vdW-DF2": 0.52, "RPBE": 0.85, "ωB97M-V": 0.55}, "agreement": "The slab's 4 methods with dispersion agree on the sign, and span 0.22 eV, or 38% of r²SCAN+rVV10's value. RPBE, without dispersion, has the same sign as r²SCAN+rVV10.", "zero_point_term_to_add_eV": {"r²SCAN+rVV10": -0.05}}, {"quantity": "reaction energy before anything leaves", "definition": "The energy of the path's end less that of the reactants apart.", "eV": {"r²SCAN+rVV10": 0.42, "CCSD(T) on a cluster": 0.35, "HSE06-D3(BJ)": 0.17, "rev-vdW-DF2": 0.36, "RPBE": 0.9, "ωB97M-V": 0.4}, "agreement": "The slab's 4 methods with dispersion agree on the sign, and span 0.25 eV, or 60% of r²SCAN+rVV10's value. RPBE, without dispersion, has the same sign as r²SCAN+rVV10.", "zero_point_term_to_add_eV": {"r²SCAN+rVV10": -0.02}}, {"quantity": "desorption energy of what leaves", "definition": "The energy of the products apart less that of the path's end. It includes the surface's relaxation afterwards, and no barrier to it was searched for.", "eV": {"r²SCAN+rVV10": 0.16, "CCSD(T) on a cluster": 0.14, "HSE06-D3(BJ)": 0.19, "rev-vdW-DF2": 0.16, "RPBE": -0.05, "ωB97M-V": 0.14}, "agreement": "The slab's 4 methods with dispersion agree on the sign, and span 0.05 eV, or 31% of r²SCAN+rVV10's value. RPBE, without dispersion, has the opposite sign to r²SCAN+rVV10.", "zero_point_term_to_add_eV": {"r²SCAN+rVV10": -0.03}}], "rate_constants": {"about": "log₁₀ of rates in s⁻¹ over one saddle at one site, by harmonic transition-state theory. Each takes its method's energies, and r²SCAN+rVV10's quantum vibrations of the atoms that the zero-point terms cover, with those under 50 cm⁻¹ raised to that. The spread is that of the methods with dispersion. It isn't the whole error, since tunnelling, other paths, anharmonic motion and the other atoms' entropy are left out. None is given where a barrier is too low for the theory, or from a molecule that the method binds by under 3kT. They haven't been checked against measurements, and aren't rates of growth or etching.", "tables": [{"of": "From the gas over the saddle. It's for a free site and an ideal gas at 1 Torr, and holds while adsorbed molecules mostly desorb again. None is given where they would mostly fill the site.", "rates": [{"celsius": 300, "log10_per_second": {"r²SCAN+rVV10": -14.6, "CCSD(T) on a cluster": -17.3, "HSE06-D3(BJ)": -13.5, "rev-vdW-DF2": -13.5, "RPBE": -20.2, "ωB97M-V": -17.2}, "spread_in_decades": 3.8}, {"celsius": 400, "log10_per_second": {"r²SCAN+rVV10": -12.1, "CCSD(T) on a cluster": -14.4, "HSE06-D3(BJ)": -11.2, "rev-vdW-DF2": -11.2, "RPBE": -16.8, "ωB97M-V": -14.3}, "spread_in_decades": 3.2}, {"celsius": 500, "log10_per_second": {"r²SCAN+rVV10": -10.2, "CCSD(T) on a cluster": -12.2, "HSE06-D3(BJ)": -9.4, "rev-vdW-DF2": -9.4, "RPBE": -14.3, "ωB97M-V": -12.1}, "spread_in_decades": 2.8}]}, {"of": "From the adsorbed complex over the saddle. The molecule can desorb instead, so this doesn't rank gases by how readily they react.", "rates": [{"celsius": 300, "log10_per_second": {"r²SCAN+rVV10": -5.8, "CCSD(T) on a cluster": -8.8, "HSE06-D3(BJ)": -5.7, "rev-vdW-DF2": -4.6, "RPBE": null, "ωB97M-V": -8.8}, "spread_in_decades": 4.2}, {"celsius": 400, "log10_per_second": {"r²SCAN+rVV10": -3.0, "CCSD(T) on a cluster": -5.7, "HSE06-D3(BJ)": -3.0, "rev-vdW-DF2": -2.1, "RPBE": null, "ωB97M-V": -5.6}, "spread_in_decades": 3.6}, {"celsius": 500, "log10_per_second": {"r²SCAN+rVV10": -1.0, "CCSD(T) on a cluster": -3.3, "HSE06-D3(BJ)": -1.0, "rev-vdW-DF2": -0.2, "RPBE": null, "ωB97M-V": -3.3}, "spread_in_decades": 3.1}]}, {"of": "Backwards from the path's end over the saddle. The molecule can desorb instead, so this doesn't rank gases by how readily they react.", "rates": [{"celsius": 300, "log10_per_second": {"r²SCAN+rVV10": null, "CCSD(T) on a cluster": null, "HSE06-D3(BJ)": -1.8, "rev-vdW-DF2": null, "RPBE": null, "ωB97M-V": null}}]}]}, "states": {"about": "All of these are r²SCAN+rVV10's, unless a key names another method. An atom's number is its place in the cell, and a bonded neighbour is any atom within about 1.3 times the sum of the covalent radii, which at a saddle can be a mere contact. Energies count from the surface before the step, with any arriving gas far away. An imaginary wavenumber is from DFT's curvature along a direction that the optimiser's model gave, so its size is a lower limit. Stiff vibrations are the harmonic ones above 1300 cm⁻¹, of the atoms around the reacting bonds alone. Bader's charges are left out where their basins were doubtful, and on a slab with covalent bonds between like atoms, where their signs can mislead. Löwdin's are on another scale, and are too positive by the electrons that their orbitals miss, as their mean shows. A slab's gap and edges are those of the whole thin slab at its k-points, surface states and underside included, so they aren't the material's own. Those points omit Γ, so they can overstate even the slab's gap, and serve only to compare states. Where a molecule has no bound empty level, its LUMO is a state of its box. The dipole is the whole cell's, and is positive where its positive end is on top.", "in_order": [{"state": "the surface before the step", "is": "a minimum", "lengths_Å": {"Ge8–H83": 1.54}, "stiff_vibrations_per_cm": [2039, 2039, 2045], "bonded_neighbours_Å": {"Ge8": "H83 1.54, Ge5 2.43, Ge4 2.43, Ge20 2.44", "H83": "Ge8 1.54"}, "loewdin_charges_e": {"Ge8": 0.09, "H83": -0.02, "mean of all atoms": 0.03}, "gap_eV": {"r²SCAN+rVV10": 2.12, "HSE06-D3(BJ)": 2.48}, "band_edges_from_the_vacuum_eV": {"r²SCAN+rVV10": {"highest_filled": -4.96, "lowest_empty": -2.84}, "HSE06-D3(BJ)": {"highest_filled": -5.13, "lowest_empty": -2.65}}, "dipole_e_Å": 0.01}, {"state": "the arriving gas", "is": "a molecule of SiH₂Cl₂", "lengths_Å": {"Si85–Cl86": 2.04}, "stiff_vibrations_per_cm": [2268, 2280], "bonded_neighbours_Å": {"Si85": "H88 1.47, H89 1.47, Cl86 2.04, Cl87 2.04", "Cl86": "Si85 2.04"}, "loewdin_charges_e": {"Si85": 0.97, "Cl86": -0.24, "mean of all atoms": 0.07}, "homo_lumo_gap_eV": {"r²SCAN+rVV10": 7.38, "HSE06-D3(BJ)": 8.03}}, {"state": "the adsorbed complex", "is": "a minimum off the path, the lowest that was found with the gas whole, which may lie at another site", "energy_eV": -0.26, "lengths_Å": {"Si85–Cl86": 2.04, "Si85–H83": 2.88, "Cl87–H83": 3.05}, "stiff_vibrations_per_cm": [2042, 2045, 2070, 2261, 2276], "bonded_neighbours_Å": {"H83": "Ge8 1.54", "Si85": "H88 1.47, H89 1.47, Cl86 2.04, Cl87 2.04", "Cl86": "Si85 2.04", "Cl87": "Si85 2.04"}, "loewdin_charges_e": {"H83": -0.05, "Si85": 0.95, "Cl86": -0.24, "Cl87": -0.24, "mean of all atoms": 0.03}, "gap_eV": {"r²SCAN+rVV10": 2.12, "HSE06-D3(BJ)": 2.48}, "dipole_e_Å": 0.05}, {"state": "the path's start", "is": "a minimum", "energy_eV": -0.22, "lengths_Å": {"Si85–Ge8": 4.18, "Cl86–H83": 3.11, "Si85–Cl86": 2.05, "Ge8–H83": 1.54}}, {"state": "the saddle", "is": "a saddle", "energy_eV": 1.87, "lengths_Å": {"Si85–Ge8": 2.73, "Cl86–H83": 1.8, "Si85–Cl86": 2.73, "Ge8–H83": 1.88}, "angles_deg": {"Cl86–Si85–Ge8": 81, "H83–Ge8–Si85": 37, "Si85–Cl86–H83": 37, "Ge8–H83–Cl86": 150}, "imaginary_wavenumber_per_cm": 716, "stiff_vibrations_per_cm": [1389, 2046, 2079, 2205, 2281], "bonded_neighbours_Å": {"Ge8": "H83 1.88, Ge4 2.44, Ge5 2.45, Ge20 2.46, Si85 2.73", "H83": "Si85 1.68, Ge8 1.88", "Si85": "H88 1.47, H89 1.48, H83 1.68, Cl87 2.04, Ge8 2.73", "Cl86": "none"}, "loewdin_charges_e": {"Ge8": 0.09, "H83": 0.08, "Si85": 0.8, "Cl86": -0.45, "mean of all atoms": 0.03}, "gap_eV": {"r²SCAN+rVV10": 1.91, "HSE06-D3(BJ)": 2.28}, "dipole_e_Å": -0.48}, {"state": "the path's end", "is": "a minimum", "energy_eV": 0.42, "lengths_Å": {"Si85–Ge8": 2.39, "Cl86–H83": 1.29, "Si85–Cl86": 5.07, "Ge8–H83": 4.71}, "stiff_vibrations_per_cm": [2039, 2050, 2208, 2236, 2815], "bonded_neighbours_Å": {"Ge8": "Si85 2.39, Ge4 2.44, Ge5 2.44, Ge20 2.45", "H83": "Cl86 1.29", "Si85": "H89 1.48, H88 1.48, Cl87 2.08, Ge8 2.39", "Cl86": "H83 1.29"}, "loewdin_charges_e": {"Ge8": -0.05, "H83": 0.25, "Si85": 0.64, "Cl86": -0.2, "mean of all atoms": 0.03}, "gap_eV": {"r²SCAN+rVV10": 2.09, "HSE06-D3(BJ)": 2.44}, "dipole_e_Å": -0.18}, {"state": "the surface after the step", "is": "a minimum", "lengths_Å": {"Si85–Ge8": 2.39}, "stiff_vibrations_per_cm": [2037, 2052, 2208, 2243], "bonded_neighbours_Å": {"Ge8": "Si85 2.39, Ge5 2.44, Ge4 2.44, Ge20 2.44", "Si85": "H89 1.48, H88 1.48, Cl87 2.07, Ge8 2.39"}, "loewdin_charges_e": {"Ge8": -0.05, "Si85": 0.65, "mean of all atoms": 0.03}, "gap_eV": {"r²SCAN+rVV10": 2.1, "HSE06-D3(BJ)": 2.46}, "band_edges_from_the_vacuum_eV": {"r²SCAN+rVV10": {"highest_filled": -5.14, "lowest_empty": -3.04}, "HSE06-D3(BJ)": {"highest_filled": -5.32, "lowest_empty": -2.86}}, "dipole_e_Å": -0.12}, {"state": "the leaving gas", "is": "a molecule of HCl", "lengths_Å": {"Cl86–H83": 1.28}, "stiff_vibrations_per_cm": [2973], "bonded_neighbours_Å": {"H83": "Cl86 1.28", "Cl86": "H83 1.28"}, "loewdin_charges_e": {"H83": 0.28, "Cl86": -0.19, "mean of all atoms": 0.05}, "homo_lumo_gap_eV": {"r²SCAN+rVV10": 7.77, "HSE06-D3(BJ)": 8.29}}]}, "structures": {"about": "Positions in Å of the reacting groups and the atoms that hold them, with the vacuum along +z. The slab is periodic in its plane, so two bonded atoms may be printed a cell apart. The minima and saddles are r²SCAN+rVV10's.", "the path's start": "Ge4 2.00 4.27 15.21; Ge5 6.00 4.26 15.19; Ge8 4.00 5.65 15.17; Ge20 4.00 7.07 13.20; H83 4.03 6.59 16.39; Si85 3.90 7.10 19.09; Cl86 2.08 6.23 18.78; Cl87 4.06 7.67 21.04; H88 4.95 6.11 18.80; H89 3.99 8.31 18.24", "the saddle": "Ge4 1.94 4.23 15.22; Ge5 6.03 4.25 15.21; Ge8 3.97 5.57 15.18; Ge20 4.00 7.11 13.26; H83 3.26 6.20 16.81; Si85 4.68 6.66 17.59; Cl86 2.08 6.05 18.15; Cl87 4.29 8.44 18.51; H88 4.95 5.51 18.47; H89 5.90 6.98 16.82", "the path's end": "Ge4 1.99 4.23 15.19; Ge5 5.99 4.23 15.16; Ge8 3.99 5.63 15.22; Ge20 4.00 7.09 13.26; H83 0.88 4.83 18.67; Si85 4.14 6.47 17.45; Cl86 -0.05 3.94 18.81; Cl87 2.27 6.73 18.35; H88 4.82 5.42 18.25; H89 4.84 7.76 17.63"}, "run_times": ["relaxations with the learned potential PET-MAD and D3(BJ) (84 atoms): 24 s on 8 vCPUs (AMD EPYC).", "search for the step's paths with the learned potential PET-MAD and D3(BJ) (89 atoms): 2,370 s on 16 vCPUs (AMD EPYC).", "r²SCAN+rVV10 relaxation in our DFT code, with the learned potential PET-MAD choosing the steps, 4 runs (84 to 89 atoms): 66 to 153 s each on 16 vCPUs (AMD EPYC, Intel Xeon).", "r²SCAN+rVV10 single point in our DFT code, with a search for lower electronic states, 7 runs (84 to 89 atoms): 146 to 258 s each on 16 vCPUs (AMD EPYC).", "r²SCAN+rVV10 relaxation of a molecule in our DFT code, with the learned potential PET-MAD choosing the steps, 2 runs (2 to 5 atoms): 17 s each on 8 vCPUs (AMD EPYC).", "r²SCAN+rVV10 single point of a molecule in our DFT code, with a search for lower electronic states, 2 runs (2 to 5 atoms): 16 to 21 s each on 8 vCPUs (AMD EPYC).", "r²SCAN+rVV10 search for saddles and their ends in our DFT code, with the learned potential PET-MAD choosing the steps (89 atoms): 1,190 s on 16 vCPUs (AMD EPYC).", "rev-vdW-DF2 single point of a molecule in our DFT code, with a search for lower electronic states, 2 runs (2 to 5 atoms): 10 to 11 s each on 8 vCPUs (AMD EPYC).", "RPBE single point of a molecule in our DFT code, with a search for lower electronic states, 2 runs (2 to 5 atoms): 7 s each on 8 vCPUs (AMD EPYC).", "HSE06-D3(BJ) single point of a molecule in our DFT code, with a search for lower electronic states, 2 runs (2 to 5 atoms): 12 to 16 s each on 8 vCPUs (AMD EPYC).", "ωB97M-V single point of a molecule in our DFT code, with a search for lower electronic states, 2 runs (2 to 5 atoms): 26 to 42 s each on 8 vCPUs (AMD EPYC).", "rev-vdW-DF2 single point in our DFT code, with a search for lower electronic states (84 atoms): 66 s on 16 vCPUs (AMD EPYC).", "RPBE single point in our DFT code, with a search for lower electronic states (84 atoms): 137 s on 16 vCPUs (Intel Xeon).", "HSE06-D3(BJ) single point in our DFT code, with a search for lower electronic states (84 atoms): 19 s on one H200.", "ωB97M-V single point in our DFT code, with a search for lower electronic states (84 atoms): 58 s on one H200.", "rev-vdW-DF2 single points on 4 structures in our DFT code, with a search for lower electronic states (89 atoms): 451 s on 16 vCPUs (Intel Xeon).", "RPBE single points on 4 structures in our DFT code, with a search for lower electronic states (89 atoms): 398 s on 16 vCPUs (AMD EPYC).", "HSE06-D3(BJ) single points on 4 structures in our DFT code, with a search for lower electronic states (89 atoms): 95 s on one H200.", "ωB97M-V single points on 4 structures in our DFT code, with a search for lower electronic states (89 atoms): 234 s on one H200.", "r²SCAN+rVV10 force constants by finite differences in our DFT code, 5 runs (84 to 89 atoms): 658 to 1,544 s each on 16 vCPUs (AMD EPYC).", "r²SCAN+rVV10 force constants by finite differences in our DFT code, 2 runs (2 to 5 atoms): 29 to 58 s each on 8 vCPUs (AMD EPYC).", "single points of a molecule or a capped cluster in HSE06-D3(BJ), ωB97M-V, r²SCAN+rVV10, in a triple-zeta basis, in our DFT code, 7 runs (2 to 19 atoms): 3 to 35 s each on 8 vCPUs (AMD EPYC).", "CCSD(T) of a molecule or a capped cluster in a triple-zeta basis, with MP2 in a quadruple-zeta one, in our DFT code, 2 runs (14 to 17 atoms): 47 to 53 s each on 16 vCPUs (AMD EPYC).", "CCSD(T) of a molecule or a capped cluster in a triple-zeta basis, with MP2 in a quadruple-zeta one, in our DFT code, 2 runs (2 to 5 atoms): 4 to 5 s each on 8 vCPUs (AMD EPYC).", "CCSD(T) of a molecule or a capped cluster in a triple-zeta basis, with MP2 in a quadruple-zeta one, in our DFT code, 3 runs (19 atoms): 43 to 79 s each on 32 vCPUs (AMD EPYC, Intel Xeon)."]}